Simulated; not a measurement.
{"compound": "Nb(C5H15N2Si)(NtBu)(NMe2)2", "formula": "C13H36N5NbSi", "g_per_mol": 383.5, "ligands_with_charges_guessed_from_their_bond_lengths": {"C5H15N2Si": "CN(C)[N-][Si](C)(C)C, bound by 2 N in the start", "NtBu": "CC(C)(C)[N-2], bound by 1 N in the start", "NMe2": "C[N-]C, bound by 1 N in the start"}, "crystal": "This packing is hypothetical. The start is the measured structure of Ta(C5H15N2Si)(NtBu)(NMe2)2 (at 105 K, Baunemann et al., 2006, doi:10.1039/b512074h; COD 7006581), with its Ta replaced by Nb. A real crystal of the compound, if there is one, may pack or join in another way, which would probably make it less volatile. As it's used here, it's in P2_1/c and is made of molecules, with 8 C13H36N5NbSi in a primitive cell.", "method": "Plane-wave PAW DFT in VASP 6.6.1, at 520 eV, without spin–orbit coupling. rev-vdW-DF2 relaxed the crystal, with its cell and in its starting symmetry unless a mode at Γ proved clearly unstable, and the free molecule. r²SCAN-D4, r²SCAN+rVV10 and, in all but the dearest crystals, PBE0-D4 are single points on those structures. The compound is taken to stay this crystal and to evaporate whole: melting, other crystal forms, the loss of a ligand and decomposition weren't calculated, so a value doesn't show that it can be sublimed. Each molecule is in a cube that keeps it over 9 Å from its images, with a dipole correction. The crystal's k-mesh is 2×2×1 for its energies, in a primitive cell of 9.3×13.6×33.4 Å, and repeats over at least 10.5 Å for its relaxation. PBE0's exact exchange is cut off at 7 Å in both phases. No larger or smaller molecule was tried in the vapour. Its vibrations weren't calculated, so it has no vapour pressure, and the crystal's stability is untested.", "known_errors": ["In a check against measurements, rev-vdW-DF2 met our marks for enthalpies and temperatures, but missed our mark for changes between like compounds. They're mostly halides, carbonyls, cyclopentadienyls and β-diketonates, with no amide or alkoxide. Some vibrations, single points and gases' shapes were redone after its first scores.", "On 69 measured crystals the enthalpy's mean error was 13% in rev-vdW-DF2, 13% in r²SCAN-D4, 19% in r²SCAN+rVV10 and 11% in PBE0-D4, with biases of +8%, +3%, +17% and +3%. Part of that is the measurements', as two of one compound differ by 13% on average, in the 39 that have several. In rev-vdW-DF2 the change between 92 like pairs was off by 14 kJ/mol (81% of its mean size), with the right sign in 40 of the 53 changes of 10 kJ/mol or more.", "On 29, the kelvins at which a measured pressure is reached were off by 8%, 12%, 8% and 12%, in that order of methods, and the pressures by a mean 1.0, 1.6, 1.0 and 1.7 powers of ten. For the 16 metal-organics, hypothetical packings included, log10 of the calculated pressure over the measured one averaged +1.2, +1.9, +0.1 and +2.4, and 9 M(acac)3's entropies of sublimation were 12 to 20% too high, which r²SCAN+rVV10's high enthalpies offset.", "Hypothetical packings were off by 24% in 25 enthalpies and 15% in 6 temperatures, in rev-vdW-DF2. The worst temperature, ZrBr4's, was off by -44%.", "A second DFT program, our DFT code, repeated 44 early crystals' static energies on the same structures. It differed by a mean 1.5% in r²SCAN+rVV10, but was always lower in rev-vdW-DF2: by 4 to 7% for compounds with carbon, and by up to 18% for halides.", "In small crystals, 680 eV (six tested) or finer grids (five) moved the static energies by 0.6% at most. Another 3 Å on the least vacuum and the mesh's least repeat (eleven) moved them by up to 0.3%, or 2% in SbI3. A larger cell for the vibrations moved six crystals' entropies by up to 1.6%, and their lowest optical modes by up to 7%, but in 39 whose first cell had forces of over 0.04 eV/Å it moved the entropy by up to 6%, and in 17 of those a low mode by 10 to 58%. ", "For a random 30 early molecules of over 35 atoms, a longer search of the gas's shapes, from another seed, gained at most 0.6 kJ/mol (0.3% of the static energy). "], "spin": {"net_unpaired_electrons": "0", "about": "No other spin of the crystal's own molecule was calculated."}, "sublimation": [{"change": "Nb(C5H15N2Si)(NtBu)(NMe2)2, crystal → Nb(C5H15N2Si)(NtBu)(NMe2)2, gas", "static_energy_kJ_per_mol": {"rev-vdW-DF2": 114.4, "r²SCAN-D4": 100.7, "r²SCAN+rVV10": 116.9, "PBE0-D4": 94.8, "range": "22.1 kJ/mol, 21% of their mean size"}, "enthalpy_at_298_K_kJ_per_mol_guessed_as_2RT_less": {"rev-vdW-DF2": 109.4, "r²SCAN-D4": 95.8, "r²SCAN+rVV10": 112.0, "PBE0-D4": 89.8, "range": "22.2 kJ/mol, 22% of their mean size"}}], "parts_of_the_first_static_energy_kJ_per_mol": {"parting_the_rigid_molecules_in_rev-vdW-DF2": 117.9, "their_relaxing_in_the_gas_in_rev-vdW-DF2": -3.5, "the_D4_term_of_r²SCAN-D4": 71.1, "the_D4_term_of_PBE0-D4": 111.0}, "in_rev-vdW-DF2": {"mean_bonds_Å": {"relaxed_crystal": {"Nb–N": 2.053}, "gas": {"Nb–N": 2.057}}, "crystal": {"density_g_per_cm3": 1.243, "short_contacts_between_molecules_Å": {"C···H": 2.66, "H···H": 2.16, "C···C": 3.48, "Nb···C": 4.25}, "space_group": "P2_1/c", "hall_symbol": "-P 2ybc", "cell_Å_and_degrees": [9.264, 33.38, 14.659, 90.0, 115.3, 90.0], "fractional_sites": "Nb 0.2154 0.7786 0.0470; Nb 0.8963 0.0416 0.2387; Si 0.8405 0.8038 0.0550; Si 0.1559 0.9638 0.3790; N 0.3317 0.8121 0.1472; N 0.3228 0.7246 0.0910; N 0.2326 0.8015 0.9246; N 0.9866 0.7784 0.0314; N 0.9600 0.7497 0.9519; N 0.0459 0.0774 0.3110; N 0.8857 0.0453 0.0982; N 0.6924 0.0605 0.2438; N 0.9746 0.9872 0.3019; N 0.8353 0.9709 0.2200; C 0.4562 0.7158 0.1868; C 0.2843 0.6896 0.0258; C 0.2021 0.7759 0.8379; C 0.2971 0.8401 0.9141; C 0.3577 0.8816 0.2048; C 0.5969 0.8389 0.2374; C 0.4240 0.8245 0.3275; C 0.4250 0.8388 0.2281; C 0.8516 0.7646 0.8518; C 0.9123 0.7101 0.9731; C 0.9520 0.8233 0.1867; C 0.6716 0.7699 0.0452; C 0.7551 0.8480 0.9683; C 0.7504 0.0290 0.0118; C 0.9878 0.0691 0.0667; C 0.6738 0.0952 0.2979; C 0.5398 0.0406 0.1881; C 0.1622 0.1112 0.4736; C 0.1457 0.1449 0.3161; C 0.3359 0.0878 0.3910; C 0.1709 0.1046 0.3722; C 0.8707 0.9464 0.1488; C 0.7297 0.9499 0.2556; C 0.2262 0.9883 0.5059; C 0.1385 0.9082 0.3947; C 0.3049 0.9732 0.3252; H 0.4282 0.6906 0.2264; H 0.4865 0.7423 0.2358; H 0.5634 0.7066 0.1760; H 0.3901 0.6796 0.0148; H 0.2464 0.6639 0.0585; H 0.1880 0.6958 0.9508; H 0.1155 0.7894 0.7660; H 0.1538 0.7467 0.8462; H 0.3132 0.7700 0.8290; H 0.4061 0.8363 0.9011; H 0.3280 0.8582 0.9825; H 0.2101 0.8574 0.8491; H 0.3571 0.8922 0.1335; H 0.4309 0.9023 0.2656; H 0.2342 0.8828 0.1971; H 0.6456 0.8083 0.2500; H 0.6753 0.8581 0.3005; H 0.5980 0.8503 0.1671; H 0.3009 0.8229 0.3202; H 0.4925 0.8452 0.3898; H 0.4770 0.7943 0.3476; H 0.8480 0.7432 0.7935; H 0.8955 0.7937 0.8391; H 0.7293 0.7680 0.8458; H 0.7889 0.7103 0.9668; H 0.9190 0.6882 0.9189; H 0.9950 0.7013 0.0500; H 0.9988 0.7987 0.2415; H 0.8759 0.8425 0.2093; H 0.0549 0.8411 0.1912; H 0.5871 0.7861 0.0670; H 0.7155 0.7436 0.0949; H 0.6019 0.7590 0.9676; H 0.8522 0.8677 0.9708; H 0.6764 0.8658 0.9920; H 0.6842 0.8391 0.8891; H 0.6755 0.0101 0.0360; H 0.6732 0.0531 0.9630; H 0.7893 0.0103 0.9635; H 0.0349 0.0508 0.0222; H 0.0898 0.0809 0.1329; H 0.9222 0.0947 0.0183; H 0.5817 0.1161 0.2460; H 0.7872 0.1115 0.3342; H 0.6350 0.0863 0.3570; H 0.4877 0.0295 0.2389; H 0.5524 0.0148 0.1452; H 0.4513 0.0615 0.1336; H 0.0449 0.1236 0.4609; H 0.2555 0.1323 0.5213; H 0.1783 0.0827 0.5146; H 0.1508 0.1407 0.2429; H 0.2386 0.1667 0.3611; H 0.0279 0.1574 0.3017; H 0.3595 0.0594 0.4333; H 0.4310 0.1093 0.4346; H 0.3421 0.0821 0.3186; H 0.9504 0.9635 0.1253; H 0.7588 0.9399 0.0818; H 0.9276 0.9176 0.1827; H 0.7858 0.9220 0.2960; H 0.6171 0.9421 0.1905; H 0.7042 0.9696 0.3068; H 0.3523 0.9809 0.5541; H 0.1542 0.9786 0.5456; H 0.2155 0.0211 0.4974; H 0.0522 0.9014 0.4259; H 0.2562 0.8970 0.4490; H 0.1050 0.8910 0.3245; H 0.2642 0.9603 0.2490; H 0.4232 0.9604 0.3731; H 0.3196 0.0057 0.3191"}, "gas": {"Nb(C5H15N2Si)(NtBu)(NMe2)2": {"search": "The learned potential OrbMol-v2 relaxed 40 shaken starts, with any groups turned, and no other isomer tried. DFT relaxed the shape that it has in the crystal's start, and the potential's lowest. They ended within 0.3 kJ/mol.", "ligand_atoms_at_bonding_distance": "Nb has 5 N", "dipole_D": 2.27, "structure_Å": "Nb -0.379 -0.578 -0.244; Si 1.801 1.666 1.518; N -0.592 0.587 -1.584; N 0.234 -2.290 -1.130; N -2.226 -0.708 0.574; N 0.985 0.185 1.058; N 0.691 -0.956 1.891; C 0.541 -2.491 -2.537; C 0.313 -3.544 -0.399; C -3.397 0.091 0.254; C -2.575 -1.802 1.467; C 0.467 1.650 -3.510; C -1.088 2.940 -2.001; C -1.990 1.119 -3.488; C -0.792 1.564 -2.626; C 0.025 -0.612 3.153; C 1.858 -1.823 2.101; C 3.182 1.383 2.771; C 0.586 2.918 2.231; C 2.547 2.352 -0.058; H 1.570 -2.888 -2.670; H 0.461 -1.545 -3.084; H -0.151 -3.226 -2.999; H -0.396 -4.293 -0.809; H 1.329 -3.991 -0.457; H 0.068 -3.403 0.664; H -4.186 -0.519 -0.233; H -3.127 0.912 -0.420; H -3.846 0.527 1.172; H -3.329 -2.473 1.005; H -3.009 -1.431 2.420; H -1.693 -2.412 1.714; H 1.345 1.935 -2.912; H 0.329 2.396 -4.309; H 0.674 0.675 -3.977; H -1.987 2.887 -1.366; H -1.259 3.696 -2.784; H -0.247 3.272 -1.374; H -1.796 0.127 -3.924; H -2.168 1.835 -4.307; H -2.902 1.052 -2.876; H -0.306 -1.534 3.654; H -0.851 0.012 2.930; H 0.704 -0.067 3.838; H 2.604 -1.351 2.765; H 1.529 -2.770 2.557; H 2.320 -2.030 1.127; H 2.822 0.992 3.735; H 3.681 2.345 2.977; H 3.946 0.690 2.385; H 1.075 3.889 2.415; H 0.156 2.574 3.185; H -0.247 3.085 1.529; H 3.307 1.667 -0.464; H 3.024 3.329 0.127; H 1.775 2.490 -0.828"}}}, "run_times": ["r²SCAN single point on a molecule, to choose its spin, in VASP (56 atoms): 72 s on 16 vCPUs (AMD EPYC).", "rev-vdW-DF2 relaxation of a crystal and its cell in VASP (448 atoms): 10,050 s on 32 vCPUs (AMD EPYC).", "single points on a crystal, up to r²SCAN+rVV10, in VASP (448 atoms): 5,501 s on 32 vCPUs (AMD EPYC).", "single points on a crystal, up to PBE0, in VASP (448 atoms): 39,084 s on 32 vCPUs (AMD EPYC).", "rev-vdW-DF2 single point on a molecule in its crystal's shape, in VASP, 2 runs (56 atoms): 137 to 186 s each on 16 vCPUs (AMD EPYC).", "a search of a molecule's shapes, with the learned potential OrbMol-v2 (56 atoms): 146 s on 8 vCPUs (Intel Xeon).", "rev-vdW-DF2 relaxation of a molecule in VASP, 2 runs (56 atoms): 870 to 1,112 s each on 16 vCPUs (AMD EPYC).", "single points on a molecule, up to r²SCAN+rVV10, in VASP (56 atoms): 513 s on 16 vCPUs (Intel Xeon).", "single points on a molecule, up to PBE0, in VASP (56 atoms): 452 s on 16 vCPUs (AMD EPYC)."]}